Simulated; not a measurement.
{"formula": "Zr5Sb", "space_group": "Cmmm", "property": "relaxed structure and formation energy", "method": {"name": "r²SCAN", "program": "dft", "known_error": "On alloys and other crystals with few anions or none in our tests, it missed measured formation enthalpies by 0.05 eV per atom and volumes by 1.5% on average. Its competing phases and elements may have used any of our builds. Put on one zero, their energies agreed within 0.13 meV per atom in nine of ten, but about one magnetic run in fifty ended in another state."}, "notes": ["A learned potential took the relaxation's first steps, and DFT finished it. No distortion of lower symmetry was looked for, except any that an order of spins or orbitals brings, so the crystal may be unstable against one.", "The values with spin–orbit coupling rest on a further run, with no atom moved. All the others leave it out.", "The hull is built from a list of measured and predicted phases of these elements, in the same method. Most of those were relaxed by a learned potential and then loosely by DFT, which in a few left the potential's cell as it was.", "In our tests the cohesive energies of 22 transition metals missed by 0.4 eV per atom on average, and a compound carries its elements' errors in proportion.", "The states at the Fermi level are averaged over about 0.1 eV.", "A label such as Zr1 counts that element's sites, in the structure's order.", "The formation energy is relative to ω-Zr (lower in r²SCAN than its usual form) and rhombohedral Sb.", "Our list of phases has no other structure of this formula, so none was compared."], "structure": {"cell": {"a": 4.384, "b": 14.3, "c": 4.337}, "sites": [["Zr", "2a", 0, 0, 0], ["Zr", "4i", 0, 0.3318, 0], ["Zr", "4j", 0, 0.1674, 0.5], ["Sb", "2c", 0.5, 0, 0.5]], "relaxed_in": "r²SCAN", "before_relaxation": {"source": "a calculated one from the Alexandria database", "space_group": "Cmmm", "cell": {"a": 4.389, "b": 14.246, "c": 4.355}, "sites": [["Zr", "2a", 0, 0, 0], ["Zr", "4i", 0, 0.3321, 0], ["Zr", "4j", 0, 0.1665, 0.5], ["Sb", "2c", 0.5, 0, 0.5]]}}, "values": {"formation_energy_eV_per_atom": -0.295, "energy_above_hull_meV_per_atom": 90, "cohesive_energy_eV_per_atom": 5.46, "band_gap_eV": 0.0, "states_at_fermi_level_per_eV_per_atom": 1.13, "unenhanced_sommerfeld_coefficient_mJ_per_K2_per_mol_of_atoms": 2.67, "density_g_per_cm3": 7.06, "volume_Å3_per_atom": 22.65, "magnetic_order": "none", "formation_energy_with_spin_orbit_eV_per_atom": -0.294, "band_gap_with_spin_orbit_eV": 0.0, "states_at_fermi_level_with_spin_orbit_per_eV_per_atom": 1.13, "dimensions_of_bonding": 3, "is_polar": false, "nearest_neighbours_Å": {"Zr–Sb": 3.08, "Zr–Zr": 3.08}, "neighbours": {"Zr1": "4 Sb at 3.08 Å and 8 Zr (4 at 3.23 and 4 at 3.25 Å) [cuboctahedron]", "Zr2": "10 Zr at 3.08 to 3.25 Å and 2 Sb at 3.24 Å [cuboctahedron]", "Zr3": "10 Zr at 3.08 to 3.23 Å and 2 Sb at 3.25 Å [cuboctahedron]", "Sb": "12 Zr (4 at 3.08, 4 at 3.24 and 4 at 3.25 Å) [cuboctahedron]"}, "lowest_mixture_of_other_formulas": [{"formula": "Zr3Sb", "space_group": "I-4", "share_of_atoms": 0.667, "formation_energy_eV_per_atom": -0.577, "structure_is_from": "the Materials Project"}, {"formula": "Zr", "share_of_atoms": 0.333}], "energy_above_that_mixture_meV_per_atom": 90}, "notes_on_the_results": {"notes": ["No lower state came from starting with parallel or opposed spins."]}, "run_times": {"relaxation_and_ground_state": ["The learned potential PET-MAD, first guess at the structure, which DFT may not use (6 atoms): 13 s on 4 vCPUs (AMD EPYC).", "r²SCAN single point, 15 runs: from 9 s (6 atoms, 240 k-points, light settings) to 56 s (6 atoms, 240 k-points, spin-polarised, light settings) on 4 vCPUs (Intel Xeon), summing to 6.2 min.", "r²SCAN single point, 2 runs (12 atoms, spin-polarised, light settings): 13 s (120 k-points) and 26 s (144 k-points) on 16 vCPUs (Intel Xeon).", "r²SCAN relaxation (6 atoms, 270 k-points, 7 steps): 34 s on 4 vCPUs (Intel Xeon).", "r²SCAN single point with band energies (6 atoms, 336 k-points, bands at 286 k-points): 9 s on 16 vCPUs (Intel Xeon).", "r²SCAN single point with density of states (6 atoms, 189 k-points, 1,512-point k-mesh for the density of states): 24 s on 4 vCPUs (Intel Xeon).", "r²SCAN+SOC single point with density of states (6 atoms, 189 k-points, 1,512-point k-mesh for the density of states): 15 s on 16 vCPUs (AMD EPYC).", "Together these used 46 vCPU-minutes."]}}